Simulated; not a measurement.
{"formula": "SmPO4", "space_group": "P2_1/c", "property": "Bader charges", "method": {"name": "r²SCAN, with Bader's analysis of the density", "program": "our DFT code", "known_error": "In our tests on ten compounds of lanthanides with 4f in the core, our DFT code's charge on the lanthanide was 0.03 to 0.08 e higher than VASP's, and no other element's differed by more."}, "notes": ["A Bader charge is not an oxidation state: in a salt it's usually smaller, and in an alloy it also counts how the atoms share the space.", "Our own script averages the atoms' charges, and gives any maximum of the density on a bond between two like atoms of a non-metal or metalloid to those atoms.", "The remaining notes are on the crystal's structure and ground state.", "Sm is calculated as trivalent, with its 4f electrons held in the core, so their moment and levels are left out. Its PAW file is pslibrary's, regenerated with an added f projector that was set by agreement with VASP.", "Sm's empty 4f level may really lie below the conduction band, and narrow the gap.", "The gap in r²SCAN is usually too narrow, unless a real 4f level lies inside it."], "structure": {"cell": {"a": 6.35, "b": 6.899, "c": 8.049, "beta": 126.07}, "sites": [["Sm", "4e", 0.1846, 0.1559, 0.2824], ["P", "4e", 0.3104, 0.6615, 0.1975], ["O", "4e", 0.1183, 0.6656, 0.6174], ["O", "4e", 0.1878, 0.5034, 0.2501], ["O", "4e", 0.3396, 0.6025, 0.0277], ["O", "4e", 0.4097, 0.2109, 0.1223]], "relaxed_in": "r²SCAN", "starting_structure": "a measured one from the Crystallography Open Database"}, "values": {"mean_charges_e": {"Sm": 2.34, "P": 3.88, "O": -1.55}, "mean_basin_volumes_Å3": {"Sm": 14.7, "P": 2.7, "O": 13.5}}, "ground_state": {"method": "r²SCAN", "program": "our DFT code", "energy_above_hull_meV_per_atom": 0, "magnetic_order_without_4f_moments": "none"}, "run_times": {"this_property": ["Our DFT code, r²SCAN single point with Bader charges (24 atoms, 144 k-points): 21 s on 16 vCPUs (AMD EPYC)."]}}